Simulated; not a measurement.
{"material": "amorphous Si₆₈B₃₂ oxide", "nominal_atomic_percent": {"B": 11.27, "O": 64.79, "Si": 23.94}, "how_its_cells_were_made": "The learned potential PET-MAD-S 1.6 cooled 6 melts of about 100 atoms (starting temperature 4200 to 4500 K) at 120 K/ps, with its pressure corrected to DFT's, to 45% of their starting temperature, and then to 300 K in a few ps. VASP, in r²SCAN+rVV10 without spin, then relaxed each glass's atoms and volume at 0 K. Springs kept the hot anions from pairing. So fast a quench leaves more disorder than a real glass has, and the composition may really crystallise or unmix.", "cell": "Number 3 of 6. One cell's values scatter about the glass's.", "atoms_in_the_cell": {"B": 12, "O": 66, "Si": 24}, "structure": {"method": "A learned potential's quench, last relaxed in r²SCAN+rVV10 by our DFT code.", "cubic_cell_side_angstrom": 11.545, "positions_angstrom": {"B": [[0.79, 6.95, 10.55], [6.63, 6.04, 6.32], [8.59, 7.63, 6.03], [4.05, 3.37, 5.19], [9.08, 4.72, 9.52], [2.26, 4.25, 4.05], [6.8, 4.63, 8.38], [8.86, 4.17, 0.24], [4.89, 5.79, 4.57], [4.67, 3.73, 9.32], [1.27, 6.45, 4.77], [11.16, 2.67, 6.6]], "O": [[6.37, 2.65, 0.7], [11.03, 3.51, 3.12], [2.1, 7.54, 4.94], [2.0, 3.8, 0.17], [1.36, 3.76, 9.16], [3.82, 4.56, 9.99], [1.79, 6.08, 10.26], [7.84, 6.6, 6.47], [7.28, 1.06, 10.2], [0.76, 8.14, 9.89], [8.94, 4.47, 1.56], [1.66, 1.95, 2.09], [6.02, 4.01, 9.3], [11.37, 1.09, 0.51], [11.39, 6.58, 11.49], [8.78, 5.12, 10.82], [2.82, 3.13, 4.66], [5.53, 0.66, 7.68], [11.14, 2.1, 7.87], [9.29, 8.12, 0.19], [4.12, 6.5, 3.66], [2.9, 0.82, 7.39], [11.47, 4.03, 6.78], [9.78, 0.51, 9.92], [10.39, 10.62, 5.92], [8.02, 0.73, 1.16], [2.26, 4.4, 2.7], [1.82, 5.21, 4.88], [8.16, 4.69, 8.52], [8.94, 2.55, 3.62], [5.83, 1.96, 3.33], [6.18, 5.14, 7.25], [9.16, 7.71, 4.79], [5.83, 6.46, 5.29], [7.04, 11.15, 3.36], [10.91, 2.03, 5.45], [8.83, 2.86, 11.37], [7.37, 9.76, 1.13], [1.39, 10.92, 1.91], [0.03, 8.63, 6.37], [4.78, 4.44, 4.74], [8.88, 8.58, 6.97], [4.0, 2.7, 1.54], [1.72, 10.11, 8.32], [9.87, 10.53, 0.5], [10.1, 6.98, 2.35], [4.16, 2.61, 8.76], [1.53, 10.81, 5.74], [9.21, 5.23, 4.02], [0.47, 10.69, 10.49], [0.29, 9.51, 3.8], [10.63, 9.69, 8.56], [4.57, 2.57, 6.16], [7.1, 0.95, 5.6], [11.5, 6.58, 4.5], [2.58, 8.63, 2.67], [3.77, 9.98, 6.76], [10.38, 4.4, 9.27], [0.25, 8.65, 1.34], [8.09, 10.04, 10.18], [4.83, 11.49, 4.75], [11.09, 0.82, 3.15], [5.48, 0.3, 1.38], [8.03, 11.43, 7.93], [4.46, 8.9, 4.54], [6.32, 10.07, 6.3]], "Si": [[5.37, 1.91, 1.75], [3.34, 7.91, 3.93], [10.26, 9.4, 7.02], [8.62, 9.58, 0.1], [0.54, 9.62, 9.3], [2.45, 10.84, 7.09], [11.5, 3.64, 8.4], [8.29, 11.52, 9.52], [10.76, 11.5, 11.1], [10.53, 2.13, 3.9], [4.28, 1.66, 7.47], [2.23, 4.53, 10.3], [10.63, 7.59, 0.97], [0.6, 0.78, 1.91], [4.85, 10.07, 5.57], [6.96, 11.19, 1.75], [6.79, 11.54, 6.9], [10.01, 6.64, 3.92], [2.48, 3.23, 1.6], [0.25, 9.91, 5.34], [6.22, 0.68, 4.27], [1.16, 9.41, 2.44], [7.61, 1.84, 0.05], [9.45, 4.0, 3.01]]}}, "density": {"method": "The volume that VASP's r²SCAN+rVV10 gave after the learned potential's quench.", "known_error": "It was 4% from the measured density (root mean square) in 45 oxide glasses and dense films.", "g_per_cm3": 2.01}, "thermal_conductivity": {"method": "Calculated by the harmonic theory of Allen and Feldman, in r²SCAN+rVV10 without spin, by our plane-wave PAW DFT code. That relaxed the cell's atoms again at its volume, to 0.003 eV/Å, and found its force constants by perturbation theory, at 500 eV and Γ. They were interpolated to 4×4×4 wavevectors, with the long-ranged forces of the Born charges. A mode's diffusivity sums its couplings to the others by the heat flux, and we gave that sum's delta function a Gaussian's standard deviation of 1.7 meV, which is four spacings of the lower half of the modes. The modes have Bose–Einstein statistics, and the structure is frozen at every temperature. Anharmonicity, the long free paths of sound waves, any electrons' heat and a film's interfaces are left out.", "known_error": "It usually reads low, and it failed its check on films. For about 55 bulk oxide glasses at room temperature, it gave a median 0.8 of the measured value, and 0.65 to 1.1 for eight in ten. About a quarter of those were measured as diffusivities, which we multiplied by our own heat capacities. For 19 oxide and nitride films the median was 0.8 too, but that range was 0.5 to 1.6, and it predicted the changes between one laboratory's films no better than assuming none. In–Zn and In–Ga–Zn oxides read 0.45 to 0.75, and no oxide of Hf or Zr could be checked. Other temperatures are nearly unchecked, and the cold values can be much lower still, as Si₃N₄'s was at 100 K.", "at_300_k_w_per_m_k": 0.699, "along_x_y_and_z_at_300_k_w_per_m_k": [0.65, 0.621, 0.826], "by_temperature_w_per_m_k": {"100 K": 0.348, "150 K": 0.476, "200 K": 0.57, "250 K": 0.642, "300 K": 0.699, "400 K": 0.78, "500 K": 0.834, "600 K": 0.871}}, "dielectric_response": {"method": "Perturbation theory in r²SCAN+rVV10 by our DFT code, on a shifted 2×2×2 mesh, with the ions' part from the harmonic modes at Γ. One soft mode can dominate that part in a cell.", "known_error": "These weren't themselves checked against measurements. In 356 oxide cells both constants were a median 2% above those of a method in VASP, whose static constant erred by about 25% against measured oxides. That one was 1.6 to 1.8 times too high for five of nine films with much La or Zr, and only 0.4 to 0.6 of the four highest measured constants, those of Nb₂O₅, SrTa₂O₆, LaLuO₃ and a bismuth borate.", "electronic_dielectric_constant": 2.07, "static_dielectric_constant": 3.4, "mean_born_charges_e": {"B": 2.25, "O": -1.54, "Si": 3.1}}, "run_times": ["r²SCAN+rVV10 relaxation, perturbation theory with a field and Allen–Feldman sums in our DFT code (102 atoms): 811 s on 16 vCPUs (AMD EPYC)."]}